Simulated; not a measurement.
{"defect": "a vacancy of O", "passivant": "NH", "place": "0.8 Å into the amorphous Al₂SiO₅ from interface 1, the Ga face, (0001), of GaN under Al₂SiO₅", "stack": "Al₂SiO₅ on GaN(0001)", "series": ["the passivants of one O vacancy (at O160, a vacancy of O) in a stack of Al₂SiO₅ on GaN(0001), by the passivant"], "model": "The clean cell has 275 atoms and is 11.5 × 11.5 Å in the plane. It repeats 13 Å of GaN and 11 Å of amorphous Al₂SiO₅, with no vacuum. The cell is a periodic stack of 13 Å of GaN(0001), at its own r²SCAN lattice in the plane, and 11 Å of amorphous Al₂SiO₅, of about 2.8 g/cm³. The channel's two faces have 14 Ga–O, 7 N–Al, 5 N–Si, 3 N–H and 1 Ga–H bonds. The film has just enough oxygen to close every shell. The learned potentials NEP89 and PET-MAD melted the film and cooled it over about 110 ps, with restraints that kept the faces' chosen bonds, the layers and a small dipole, and kept it from crystallising. It was chosen from several such quenches for a clean gap and a weak field in the channel, in r²SCAN. r²SCAN made and undid 12 defects in it, to let it settle, and relaxed its atoms and its period. A real interface has many local structures, and this is only one model.", "method": "Plane-wave PAW DFT in our DFT code, with waves that fade out about a cutoff of 510 eV and end at 561, the one k-point (¼, ¼, ¼) and 0.01 eV of Gaussian smearing. The meta-GGA r²SCAN and the screened hybrid HSE06 each relaxed all the atoms, at a fixed lattice. The learned potential PET-MAD, which knows no charge, relaxed 56 starts of the bare defect and 86 with the passivant, and proposed their forms. Rough neutral single points, and then the relaxed states' orbitals, suggested which charges could be stable with the Fermi level between about -0.8 and 4.8 eV on HSE06's scale below. No charge past ±4 was tried, nor past ±2 in a cell that differs from the clean one only by an O atom or an added H. This case is an exception, as its search went on to +6. r²SCAN relaxed the likeliest forms, and any that were built by rule, with the charge +2, +1 or 0 when bare and +6, +4, +3, +2, +1 or 0 with the passivant. In each charge that the bare defect or the passivated one held, it also relaxed any new form among the lowest two that another learned potential found from those forms and 32 or more distortions. For the bare and the passivated defect that search had two rounds, whose starts and forms are counted together, repeats included. The second had more and other distortions, and handed up to twice as many forms to r²SCAN. There were also starts with the guest bonded to nearby O atoms, as nitrite, sulfite or selenite, and with any H of its own as a proton beside it. HSE06 relaxed the lowest of them, and further starts. Each charge's lowest state was then solved again with a free spin and a search for lower electronic states. A charge counts only if it stays at the defect, and its periodic images are removed by this study's own solution of Komsa and Pasquarello's model for layered dielectrics. The single points are only of the charges that HSE06 holds. So small a cell can't show a shallow level. A layer's band edges are calculated apart, in the same functional on a k-mesh, and lined up by the potential at its inner atoms. They are the bulk material's, and lack a thin layer's confinement, though a monolayer's are those of the lone sheet. A crystal's have r²SCAN's shift from spin–orbit coupling, which nothing else has, and a glass's lie in the tails of its bands. No energy has vibrations or temperature.", "known_errors": "Against 10 measured activation energies of H₂'s reaction with dangling bonds and of the H's loss, with zero-point terms, HSE06 was 0.35 eV off on average (16% of their size). That missed our marks, but beat predicting no change between like cases. The others' mean misses were: HISS 0.36 eV (17%), r²SCAN 0.39 eV (18%). At the Si and Ge of a channel, its barriers counted from H₂ in the gas were on average 0.33 eV too low (21%), and its energies to free an H atom 0.48 eV too high (18%). Some of the measured barriers count from H₂ dissolved in the oxide, which could move that first error by 0.1 eV (6%) either way. Those are all in Si, SiGe, SiC or SiO₂, and no other material's, passivant's or step's energy was checked. r²SCAN's anharmonic X–H stretches were on average 2.6% from 12 measured ones, some of them on free surfaces. That failed our check, as it did no better between like cases than predicting no change. Against 10 measured levels of dangling bonds at Si and SiC under SiO₂, HSE06 was 0.58 eV off on average (28% of the gap). That failed our check, as it did no better between like cases than predicting no change. On Si its +1/0 levels were on average 0.31 eV too low (28%), and its 0/−1 levels 0.13 eV too high (12%). On SiC those of a C adatom over a second-layer C, which may not be the measured centre, were 2.01 eV too high (62%). On the hollow site, which was tried afterwards, its +1/0 level was 0.43 eV too low (13%), and its 0/−1 level 0.92 eV too high (28%). Against 46 measured levels of main-group defects in bulk crystals, placed in the middle of such stacks' channels, HSE06 gave a value for 43, and was 0.13 eV off on average (7% of the gap). That missed our marks, but beat predicting no change between like cases. Against 24 measured levels of transition metals placed likewise, HSE06 was 0.18 eV off on average (13% of the gap). That passed our check. Against 9 measured levels in insulators, which are less surely assigned, HSE06 gave a value for 7, and was 0.54 eV off on average (8% of the insulator's calculated gap), mostly too low. That missed our marks, but beat predicting no change between like cases. Against 36 measured valence offsets at insulators, HSE06 was 0.73 eV off on average (36% of their size), mostly too low. That missed our marks, but beat predicting no change between like cases. HSE06's isotropic hyperfine couplings were a median of 22% from 9 measured ones. That missed our marks, but beat predicting no change between like cases. A 4×4 k-mesh moved r²SCAN's formation energies of seven defects by up to 0.03 eV (about 1%) in a stack on Si that is 12 Å wide, and a Si vacancy's by 0.18 eV (about 5%) in one of 11 Å. The search for forms had one round unless the method says two, and it can miss a lower one, above all in a glass. After one round, a harder search put some charge over 0.1 eV lower in r²SCAN in 18 of 70 random defects, by 0.55 eV on average (19% of those formation energies) and up to 1.3. After two, a third round did so in 8 of 50 others, by 0.47 eV on average (23% of those formation energies) and up to 1.0. A state with fewer than two unpaired electrons had our DFT code's light search for lower electronic states, and its standard one lowered none of 180 such states. In 139 defects, VASP's r²SCAN levels on the same structures differed by 0.02 eV on average (0.8% of the first layer's HSE06 gap). In 73 cases drawn at random, a wider search from another seed found a passivated form over 0.1 eV lower in r²SCAN for 21, by up to 3.44 eV (74% of its binding energy). In 69 cases, VASP's r²SCAN binding energy on the same structures differed by 0.03 eV on average (0.5%).", "notes": ["In HSE06's charge +4 the group has come apart, as H277 has left it.", "Bare: No vacancy was annealed. An ionic glass can close up around an ionised one, so charge +2 may reach lower forms, which would raise its levels. In two bulk cells of amorphous IGZO, anneals gained 0.5 to 0.9 eV, though much of that may have been the glass's own ageing.", "Bare: The defect may have further levels in its own layer's wider gap, since a charge whose orbital lies in the bands of GaN can't be kept on it here.", "With the passivant: In HSE06's charge +4 the stack has rebonded well beyond the defect, and an atom over 5 Å away has moved by over 1 Å. Its energy and levels include that rearrangement.", "With the passivant: The starts as nitrite, in charge +6, lay too high to count or didn't keep that charge at the defect, in HSE06 too.", "With the passivant: The defect may have further levels in its own layer's wider gap, since a charge whose orbital lies in the bands of GaN can't be kept on it here.", "With the passivant: A level within about 1 eV of an edge of amorphous Al₂SiO₅ may be that of a carrier which the glass traps by itself, beside the defect.", "With the passivant: At a level outside the gap of GaN, one of the two charges would in time give its carrier to those bands. It stays at the defect here, since this thin cell's gap is wider or its own atoms hold it."], "conventions": "Edges, levels and orbitals count from each functional's own valence edge of GaN, where that layer comes nearest to the bare defect. A built-in field makes that edge vary with depth, which moves any energy that changes the charge. A binding energy is what it takes to remove the passivant, and a reaction energy is negative where passivation gives energy off. An energy at an edge or at mid-gap has the Fermi level there in GaN, and each defect in its lowest held charge. Atoms keep their numbers in the clean stack, added ones follow those, and z runs across the layers. Each near atom is at its periodic image nearest the defect, so a bond may cross the cell's edge. An IAO charge is an atom's charge in our DFT code's intrinsic atomic orbitals.", "band_edges_eV": {"HSE06": {"GaN": {"valence": 0.0, "conduction": 3.21}, "amorphous Al₂SiO₅": {"valence": -0.8, "conduction": 4.92}}, "HISS": {"GaN": {"valence": 0.0, "conduction": 4.06}, "amorphous Al₂SiO₅": {"valence": -1.04, "conduction": 5.72}}, "TASK": {"GaN": {"valence": 0.0, "conduction": 3.11}, "amorphous Al₂SiO₅": {"valence": -0.63, "conduction": 5.88}}, "r²SCAN": {"GaN": {"valence": 0.0, "conduction": 2.36}, "amorphous Al₂SiO₅": {"valence": -0.52, "conduction": 4.1}}, "G₀W₀ from HSE06, in the bulk crystal, on HSE06's scale, with no like correction to the defect's levels": {"known_error": "G₀W₀'s edges aren't shown to be better than the hybrids'. It has no vertex terms or vibrations, its gap of Si is 1.41 eV, or 26% over the 1.12 measured at room temperature, and a start from r²SCAN made seven crystals' gaps 6 to 15% narrower.", "GaN": {"valence": -0.8, "conduction": 3.11}}}, "binding_energy_eV": {"against a free NH radical": {"with both in charge +2": {"HSE06": 2.87, "HISS": 2.83, "r²SCAN": 2.96}, "with both in charge +1": {"HSE06": 3.78, "HISS": 3.91, "r²SCAN": 3.92}, "with both in charge 0": {"HSE06": 5.79, "HISS": 6.07, "r²SCAN": 5.87}, "at the valence edge": {"HSE06": 2.87, "HISS": 2.83, "r²SCAN": 2.96}, "at mid-gap": {"HSE06": 3.79, "HISS": 3.9, "r²SCAN": 4.23}, "at the conduction edge": {"HSE06": 5.79, "HISS": 6.07, "r²SCAN": 5.87}}}, "reaction_energy_at_mid-gap_eV": {"exchanging atoms with N₂ molecules and H₂ molecules": {"HSE06": -0.32, "HISS": -0.6, "r²SCAN": -0.78}, "from NH₃, giving off H₂": {"HSE06": 0.79, "HISS": 0.63, "r²SCAN": 0.21}}, "effect on the gap of GaN": {"bare, it has a deep level in the gap; with the passivant, it has a deep level in the gap": ["HSE06", "HISS", "TASK", "r²SCAN"]}, "lowest_held_charges_as_the_Fermi_level_rises_through_that_gap": {"bare": {"HSE06": ["+2", "+1", "0"], "HISS": ["+2", "+1", "0"], "TASK": ["+2", "+1", "0"], "r²SCAN": ["+2", "+1", "0"]}, "passivated": {"HSE06": ["+2", "0"], "HISS": ["+2", "0"], "TASK": ["+2", "0"], "r²SCAN": ["+2", "0"]}}, "charge_transition_levels_eV": {"bare": {"+2/+1": {"HSE06": 2.48, "HISS": 2.94, "TASK": 1.88, "r²SCAN": 1.81}, "+1/0": {"HSE06": 2.73, "HISS": 3.28, "TASK": 2.22, "r²SCAN": 2.19}}, "passivated": {"+4/+2": {"HSE06": -0.5, "HISS": -0.22, "TASK": -1.39}, "+2/+1, which are never the lowest together in HSE06": {"HSE06": 1.58, "HISS": 1.86, "TASK": 0.83, "r²SCAN": 0.85}, "+2/0": {"HSE06": 1.15, "HISS": 1.49, "TASK": 0.46, "r²SCAN": 0.55}, "+1/0, which are never the lowest together in HSE06": {"HSE06": 0.72, "HISS": 1.13, "TASK": 0.1, "r²SCAN": 0.24}}}, "agreement_of_the_functionals": {"spread_of_the_binding_energy_at_mid-gap": "0.44 eV, or 12% of HSE06's binding energy", "all_give_the_reaction_with_the_elements_one_sign": true}, "bare_at_mid-gap_in_HSE06": [{"charge": "+2", "net_spin_moment_mu_B": 0, "atoms": [{"atom": "Al192", "bonds_angstrom": {"O197": 1.702, "O155": 1.774, "O159": 1.798, "O214": 1.86}, "bond_angles_degrees": [100.7, 108.7, 109.0, 110.1, 112.7, 114.8], "iao_charge": 1.36, "iao_charge_in_the_clean_stack": 1.37}, {"atom": "Ga145", "bonds_angstrom": {"N131": 1.87, "N130": 1.873, "N127": 1.875}, "bond_angles_degrees": [117.2, 118.5, 119.5], "iao_charge": 0.96, "iao_charge_in_the_clean_stack": 0.92}, {"atom": "Al212", "bonds_angstrom": {"O247": 1.671, "O249": 1.77, "O164": 1.821, "O161": 1.834}, "bond_angles_degrees": [94.9, 102.3, 107.6, 110.7, 111.3, 129.0], "iao_charge": 1.36, "iao_charge_in_the_clean_stack": 1.32}, {"atom": "O247", "bonds_angstrom": {"Al170": 1.662, "Al212": 1.671}, "bond_angles_degrees": [147.5], "iao_charge": -0.96, "iao_charge_in_the_clean_stack": -0.92}, {"atom": "Al265", "bonds_angstrom": {"O244": 1.724, "O201": 1.729, "O161": 1.823, "O157": 1.879}, "bond_angles_degrees": [95.0, 103.5, 107.5, 113.4, 116.3, 120.2], "iao_charge": 1.38, "iao_charge_in_the_clean_stack": 1.38}], "distances_across_the_defect_angstrom": {"Ga145–Al212": 4.04, "Al192–Ga145": 4.21, "Al192–Al212": 5.13}, "new_bonds_angstrom": {"O157–Al265": 1.88, "Al192–O214": 1.86}, "broken_bonds_angstrom": {"O247–Al265": 3.34}, "largest_move_of_a_host_atom_angstrom": {"within 5 Å": 1.19, "beyond": 0.58}, "localised_orbitals": [{"eV": 3.86, "spin": "both", "filling": 0.0, "share_on_the_near_atoms": 0.47, "largest_shares": {"Ga145": 0.24, "N127": 0.05, "N130": 0.04, "N131": 0.04}}], "included_correction_for_periodic_images_eV": 0.45}], "passivated_in_HSE06": [{"charge": "+4", "net_spin_moment_mu_B": 0, "atoms": [{"atom": "N276", "bonds_angstrom": {"O161": 1.446, "O164": 1.468, "Al212": 1.903, "Ga145": 2.086}, "bond_angles_degrees": [63.8, 100.4, 102.6, 104.7, 112.4, 147.0], "iao_charge": -0.13}, {"atom": "H277", "bonds_angstrom": {"O197": 0.992}, "iao_charge": 0.41}, {"atom": "O154", "bonds_angstrom": {"Si238": 1.565, "Ga139": 1.835}, "bond_angles_degrees": [160.4], "iao_charge": -0.86, "iao_charge_in_the_clean_stack": -0.85}, {"atom": "Al235", "bonds_angstrom": {"O157": 1.692, "O203": 1.786, "O153": 1.805, "O185": 1.857}, "bond_angles_degrees": [94.4, 105.4, 109.0, 109.4, 115.1, 123.0], "iao_charge": 1.34, "iao_charge_in_the_clean_stack": 1.32}, {"atom": "O161", "bonds_angstrom": {"N276": 1.446, "Al212": 1.812, "Ga146": 1.998}, "bond_angles_degrees": [70.4, 118.6, 170.9], "iao_charge": -0.5, "iao_charge_in_the_clean_stack": -0.86}, {"atom": "Al265", "bonds_angstrom": {"O245": 1.664, "O244": 1.705, "O247": 1.807, "O201": 1.875}, "bond_angles_degrees": [90.3, 96.2, 113.6, 114.5, 117.9, 118.8], "iao_charge": 1.42, "iao_charge_in_the_clean_stack": 1.38}, {"atom": "O164", "bonds_angstrom": {"N276": 1.468, "Al206": 1.872, "Ga149": 2.01}, "bond_angles_degrees": [106.2, 113.5, 127.5], "iao_charge": -0.51, "iao_charge_in_the_clean_stack": -0.86}, {"atom": "Al212", "bonds_angstrom": {"O249": 1.734, "O247": 1.776, "O161": 1.812, "O201": 1.852, "N276": 1.903}, "iao_charge": 1.36, "iao_charge_in_the_clean_stack": 1.32}], "new_bonds_angstrom": {"Ga145–N276": 2.09, "O161–N276": 1.45, "O162–Al192": 2.11, "O164–N276": 1.47, "Al192–O214": 1.86, "O197–H277": 0.99, "O198–Al246": 2.02, "O201–Al212": 1.85, "Al212–N276": 1.9, "O224–Al243": 2.02, "O226–Al243": 1.96, "O245–Al265": 1.66}, "broken_bonds_angstrom": {"O154–Al235": 2.88, "O161–Al265": 3.45, "O164–Al212": 2.6, "Al184–O251": 2.61, "O239–Si269": 2.58, "Al243–O245": 3.92, "Al243–O260": 2.33}, "largest_move_of_a_host_atom_angstrom": {"within 5 Å": 1.48, "beyond": 1.3}, "included_correction_for_periodic_images_eV": 1.76}, {"charge": "+2", "net_spin_moment_mu_B": 0, "atoms": [{"atom": "N276", "bonds_angstrom": {"H277": 1.013, "O161": 1.487, "Al212": 1.895, "Ga145": 1.954}, "bond_angles_degrees": [64.3, 104.6, 111.8, 113.4, 115.5, 129.9], "iao_charge": -0.48}, {"atom": "H277", "bonds_angstrom": {"N276": 1.013}, "iao_charge": 0.31}, {"atom": "O161", "bonds_angstrom": {"N276": 1.487, "Al212": 1.832, "Ga146": 1.928}, "bond_angles_degrees": [68.7, 114.6, 136.5], "iao_charge": -0.51, "iao_charge_in_the_clean_stack": -0.86}, {"atom": "Al265", "bonds_angstrom": {"O244": 1.733, "O201": 1.741, "O247": 1.811, "O245": 1.833}, "bond_angles_degrees": [96.0, 108.5, 108.6, 109.4, 110.5, 122.6], "iao_charge": 1.4, "iao_charge_in_the_clean_stack": 1.38}], "new_bonds_angstrom": {"Ga145–N276": 1.95, "O161–N276": 1.49, "Al192–O214": 1.83, "Al212–N276": 1.89, "O245–Al265": 1.83, "N276–H277": 1.01}, "broken_bonds_angstrom": {"O161–Al265": 3.16}, "largest_move_of_a_host_atom_angstrom": {"within 5 Å": 1.26, "beyond": 0.69}, "included_correction_for_periodic_images_eV": 0.4}, {"charge": "+1", "net_spin_moment_mu_B": 1, "atoms": [{"atom": "N276", "bonds_angstrom": {"H277": 1.02, "Ga145": 1.897, "Al212": 1.92}, "bond_angles_degrees": [107.7, 124.6, 127.4], "iao_charge": -0.55}, {"atom": "H277", "bonds_angstrom": {"N276": 1.02}, "iao_charge": 0.31}], "new_bonds_angstrom": {"Ga145–N276": 1.9, "Al192–O214": 1.84, "Al212–N276": 1.92, "N276–H277": 1.02}, "largest_move_of_a_host_atom_angstrom": {"within 5 Å": 1.22, "beyond": 0.2}, "hirshfeld_spins": {"N276": 0.78}, "hyperfine_couplings_MHz": [{"atom": "Ga145", "isotope": "Ga-69", "isotropic": -109.1, "principal_values": [-116.3, -109.4, -101.7]}, {"atom": "N276", "isotope": "N-14", "isotropic": 31.0, "principal_values": [-11.9, -11.1, 115.9]}, {"atom": "H277", "isotope": "H-1", "isotropic": -58.0, "principal_values": [-109.9, -64.6, 0.6]}, {"atom": "O161", "isotope": "O-17", "isotropic": -14.6, "principal_values": [-31.3, -6.2, -6.2]}], "localised_orbitals": [{"eV": 2.4, "spin": "down", "filling": 0.0, "share_on_the_near_atoms": 0.95, "largest_shares": {"N276": 0.67}}], "included_correction_for_periodic_images_eV": 0.13}, {"charge": "0", "net_spin_moment_mu_B": 0, "atoms": [{"atom": "N276", "bonds_angstrom": {"H277": 1.019, "Al192": 1.871, "Ga145": 1.892, "Al212": 1.967}, "bond_angles_degrees": [96.1, 99.0, 100.0, 110.2, 113.0, 130.6], "iao_charge": -0.94}, {"atom": "H277", "bonds_angstrom": {"N276": 1.019}, "iao_charge": 0.29}], "new_bonds_angstrom": {"Ga145–N276": 1.89, "Al192–N276": 1.87, "Al212–N276": 1.97, "N276–H277": 1.02}, "largest_move_of_a_host_atom_angstrom": {"within 5 Å": 0.13, "beyond": 0.06}, "included_correction_for_periodic_images_eV": 0.0, "near_atoms_angstrom": {"H277": [-0.48, 0.18, 0.03], "N276": [0.48, -0.18, -0.03], "Al192": [0.19, -1.88, 0.68], "Ga145": [0.69, -0.28, -1.9], "Al212": [1.33, 1.41, 0.76], "O161": [-0.02, 2.44, -0.09], "O156": [-2.72, 0.08, 0.13], "O155": [-1.47, -2.3, 0.05], "N127": [-1.11, -0.82, -2.48], "O201": [-1.34, 1.52, 2.04], "O249": [1.99, 0.4, 2.06], "O197": [0.27, -1.71, 2.35], "Ga141": [-2.42, 0.43, -1.77], "N131": [1.17, 1.48, -2.55], "Si255": [-2.63, 0.69, 1.67], "O164": [2.91, 1.63, -0.08], "O159": [1.45, -3.01, 0.07], "Al265": [-0.54, 2.98, 1.52], "N130": [2.04, -1.58, -2.42]}}], "hydrogen's_vibrations_in_r²SCAN": {"charge": "0", "stretches_with_only_that_bond's_atoms_moving_per_cm": [{"bond": "N276–H277", "length_angstrom": 1.021, "with_H": {"harmonic": 3429, "anharmonic_fundamental": 3280}, "with_D": {"harmonic": 2505, "anharmonic_fundamental": 2425}}]}, "higher_forms_with_the_passivant": {"charge +2": {"r²SCAN": [{"eV_higher": 1.81, "net_spin_moment_mu_B": 0, "new_bonds_angstrom": {"Ga145–N276": 1.87, "Al192–O214": 1.85, "Al212–N276": 1.9, "N276–H277": 1.02}}, {"eV_higher": 3.19, "net_spin_moment_mu_B": 0, "new_bonds_angstrom": {"Ga145–N276": 1.87, "O159–H277": 0.98, "Al172–O198": 1.9, "Al192–N276": 1.86, "Al206–O249": 2.23, "Al212–N276": 1.9}, "broken_bonds_angstrom": {"O159–Al172": 2.85}}, {"eV_higher": 3.25, "net_spin_moment_mu_B": 0, "new_bonds_angstrom": {"Ga145–N276": 1.87, "O163–H277": 0.98, "Al192–N276": 1.87, "Al206–O249": 2.04, "Al212–N276": 1.92}, "broken_bonds_angstrom": {"Al246–O260": 2.61}}]}, "charge +1": {"r²SCAN": [{"eV_higher": 0.08, "net_spin_moment_mu_B": 1, "new_bonds_angstrom": {"Ga145–N276": 1.88, "Al192–O214": 1.83, "Al212–N276": 1.91, "O245–Al265": 1.87, "N276–H277": 1.02}, "broken_bonds_angstrom": {"O161–Al265": 2.84}}, {"eV_higher": 0.59, "net_spin_moment_mu_B": 1, "new_bonds_angstrom": {"Ga145–N276": 1.9, "Al192–N276": 1.92, "N276–H277": 1.02}}, {"eV_higher": 0.66, "net_spin_moment_mu_B": 1, "new_bonds_angstrom": {"Ga145–N276": 1.89, "Al192–O214": 2.26, "Al192–N276": 1.97, "N276–H277": 1.02}}, {"eV_higher": 1.44, "net_spin_moment_mu_B": 1, "new_bonds_angstrom": {"Ga145–N276": 1.89, "O159–H277": 0.97, "Al172–O198": 1.9, "Al192–N276": 1.87, "Al212–N276": 1.93}, "broken_bonds_angstrom": {"O159–Al172": 2.81}}, {"eV_higher": 1.48, "net_spin_moment_mu_B": 1, "new_bonds_angstrom": {"Ga145–N276": 1.89, "O163–H277": 0.98, "Al192–N276": 1.89, "Al206–O249": 2.05, "Al212–N276": 1.94}, "broken_bonds_angstrom": {"Al246–O260": 2.62}}]}, "charge 0": {"r²SCAN": [{"eV_higher": 0.09, "net_spin_moment_mu_B": 0, "new_bonds_angstrom": {"Ga145–N276": 1.88, "Al192–N276": 1.88, "Al212–N276": 1.97, "N276–H277": 1.03}}]}}, "charges_tried_and_not_held_with_the_passivant": {"HSE06": {"+6": "a hole lay in the stack's own filled states, wholly or in part", "+3": "an electron lay in the stack's own empty states, wholly or in part"}, "r²SCAN": {"+6": "a hole lay in the stack's own filled states, wholly or in part", "+4": "a hole lay in the stack's own filled states, wholly or in part", "+3": "a hole lay in the stack's own filled states, wholly or in part"}}, "run_times": ["r²SCAN relaxation in our DFT code, 20 runs (274 to 275 atoms): 105 to 549 s each on 16 vCPUs (AMD EPYC, AMD EPYC 9755, Intel Xeon).", "search of the defect's forms with the learned potential PET-MAD, 4 runs (274 to 276 atoms): 197 to 483 s each on 16 vCPUs (AMD EPYC, Intel Xeon).", "r²SCAN single point with a search for lower states in our DFT code, 4 runs (274 to 275 atoms): 134 to 384 s each on 16 vCPUs (AMD EPYC, AMD EPYC 9755, Intel Xeon).", "r²SCAN rough single points on the proposed forms in our DFT code, 13 runs (274 to 276 atoms): 54 to 201 s each on 16 vCPUs (AMD EPYC, AMD EPYC 9755, AMD EPYC 9R45, Intel Xeon, Intel Xeon 6975P-C).", "relaxations with a learned potential, and not DFT, 12 runs (274 to 276 atoms): 7 to 24 s each on one shared H100.", "HSE06 relaxation in our DFT code, 4 runs (274 to 275 atoms): 405 to 845 s each on 16 vCPUs (AMD EPYC, Intel Xeon).", "HSE06 single point with a search for lower states in our DFT code (275 atoms): 43 s on one H200.", "HSE06 relaxation in our DFT code (274 atoms): 668 s on 32 vCPUs (AMD EPYC).", "HSE06 single point with a search for lower states in our DFT code, 3 runs (274 atoms): 639 to 1,022 s each on 32 vCPUs (AMD EPYC).", "r²SCAN relaxation in our DFT code, 34 runs (275 to 276 atoms): 12 to 47 s each on one H100.", "r²SCAN single point with a search for lower states in our DFT code, 4 runs (276 atoms): 13 to 19 s each on one H100.", "HSE06 relaxation in our DFT code, 7 runs (276 atoms): 17 to 68 s each on one H100.", "HSE06 single point with a search for lower states in our DFT code, 4 runs (276 atoms): 38 to 44 s each on one H100.", "HISS single point with a search for lower states in our DFT code, 3 runs (274 atoms): 932 to 1,502 s each on 32 vCPUs (AMD EPYC, Intel Xeon).", "HISS single point with a search for lower states in our DFT code, 5 runs (275 to 276 atoms): 54 to 104 s each on one H100.", "TASK single point with a search for lower states in our DFT code, 4 runs (274 to 275 atoms): 131 to 632 s each on 16 vCPUs (AMD EPYC, Intel Xeon).", "TASK single point with a search for lower states in our DFT code, 4 runs (276 atoms): 13 to 19 s each on one H100.", "r²SCAN displacements of hydrogen in our DFT code (276 atoms): 525 s on 16 vCPUs (Intel Xeon Platinum 8488C)."]}